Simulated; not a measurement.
{"formula": "Cr3IrN", "space_group": "Pm-3m", "property": "magnetic ground state among collinear orders", "method": {"name": "r²SCAN", "program": "dft", "known_error": "On metals of V to Ni other than oxides and halides in our tests, it told rightly whether a magnet has a net moment or is an antiferromagnet in 82 of 96, made strong magnets' net moments 14% too large on average, and gave moments to 13 of 22 that have no magnetic order. Its competing phases and elements may have used one too. Put on one zero, their energies agreed within 0.13 meV per atom in nine of ten, but about one magnetic run in fifty ended in another state."}, "notes": ["The moments are spins alone, and a site's is that within a sphere whose radius is about 0.4 of its atom's shortest bond.", "The values with spin–orbit coupling rest on a further run, with no atom moved and the spins started along c. All the others leave it out.", "The polarisation is averaged over about 0.1 eV.", "Moments that are too large can reverse the polarisation's sign, as they do in iron.", "In our tests r²SCAN made most magnetic metals' net moments too large, a few by over half. A weak moment can be several times too large, and even a large one may not be real.", "r²SCAN puts the magnetic metals Cr, Fe and Co too low in energy beside many of their compounds, so this crystal's energy above the hull may be too high."], "caution": "Some of these results are doubtful; see the notes after them.", "structure": {"cell": {"a": 3.881}, "sites": [["Cr", "3c", 0, 0.5, 0.5], ["Ir", "1a", 0, 0, 0], ["N", "1b", 0.5, 0.5, 0.5]], "relaxed_in": "r²SCAN", "starting_structure": "a calculated one from the Materials Project"}, "values": {"magnetic_order": "ferrimagnetic", "kind_of_order_is_decided_in_this_method": true, "net_moment_μB_per_formula_unit": 1.69, "magnetisation_T": 0.34, "site_moments_μB": {"Cr": [1.8, -2.14]}, "spin_polarisation_at_fermi_level_percent": 8, "with_spin_orbit": {"sizes_of_spin_moments_μB": {"Cr": {"from": 1.75, "to": 2.13}}, "net_spin_moment_μB_per_formula_unit": 1.55}, "without_it_on_the_same_k_points": {"sizes_of_spin_moments_μB": {"Cr": {"from": 1.75, "to": 2.14}}, "net_spin_moment_μB_per_formula_unit": 1.54}, "list_of_orders": [{"order": "the ground state's order (spins opposed in 2/3 of the Cr–Cr pairs at 2.73 Å and none of the bridged Cr–Cr pairs at 3.86 Å)", "energy_meV_per_magnetic_atom": -282}, {"order": "spins opposed in half of the Cr–Cr pairs at 2.73 Å and all of the bridged Cr–Cr pairs at 3.86 Å", "energy_meV_per_magnetic_atom": -250}, {"order": "spins opposed in 2/3 of the Cr–Cr pairs at 2.73 Å and 1/3 of the bridged Cr–Cr pairs at 3.86 Å", "energy_meV_per_magnetic_atom": -237}, {"order": "parallel spins", "energy_meV_per_magnetic_atom": 0}]}, "ground_state": {"method": "r²SCAN", "program": "dft", "energy_above_hull_meV_per_atom": 94}, "notes_on_the_results": {"notes": ["By their coarse meshes of k-points, the list's energies can be several meV off.", "Spins are opposed in 2/3 of the Cr–Cr pairs at 2.74 Å and in none at 3.88 Å. The pairs that N bridges at over 140° are Cr–N–Cr at 3.88 Å (180°), all parallel.", "This is the lowest state found from 12 collinear starts. The list's distances and energies, per Cr, are from rougher runs with fewer k-points, on the structure relaxed from parallel spins. With the two compared states relaxed and with the full k-points, this state lies 286 meV per Cr below parallel spins. The list leaves out further states, from −177 up.", "By our own fit to the orders' energies, the Cr–Cr pairs at 2.73 Å favour opposed spins, yet this order has 1/3 of them parallel. So a non-collinear order, which this search leaves out, is likely to be lower.", "In its magnetic order, a distortion strains the crystal by up to 0.2%, which is averaged out in the structure that is given."]}}